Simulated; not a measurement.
{"formula": "Ag6In", "space_group": "R-3", "property": "orbital make-up of the electronic states", "method": {"name": "r²SCAN, with Löwdin's projections of the states", "program": "our DFT code", "known_error": "In our tests on 61 crystals, our DFT code and VASP agreed within 0.05 eV on a centre and 1 point on a share nine times in ten, but another choice of orbitals often changes a share by 10 to 60% of itself, and typically moves a centre by 0.1 eV, or by 0.3 for an early metal's d and 0.7 for a metal's p."}, "notes": ["Our DFT code projects the states on free atoms' orbitals, made orthogonal by Löwdin's method, and our own script averages over energy, so counts and shares are approximate.", "A shell's centre is the mean energy of the middle 80% of its filled states, over all its element's atoms, and its marks are the means around their 10% and 90% points. Its count includes its share of the bonds, so a formally empty shell has one too.", "Energies are from the Fermi level, and states are counted down to −12 eV, or −17 for In 5s and In 5p. A shell may have gaps between its marks, so its centre is a mean and needn't be a level. Weight in a distant band can pull a mark far out, and the centre too.", "Densities of states are of both spins, and are converged to about 5%, except beside narrow peaks and in dips. Those at the Fermi level are averaged over about 0.1 eV, so beside a steep edge they take in its tail.", "These states are calculated without spin–orbit coupling, which would split In 5p."], "caution": "Some of these results are doubtful; see the notes after them.", "values": {"filled_shells": {"Ag 4d": {"electrons_per_atom": 9.9, "centre_eV": -4.82, "lower_mark_eV": -6.1, "upper_mark_eV": -3.6}, "In 5s": {"electrons_per_atom": 1.3, "centre_eV": -5.98, "lower_mark_eV": -8.8, "upper_mark_eV": -1.2}, "In 5p": {"electrons_per_atom": 2.6, "centre_eV": -3.5, "lower_mark_eV": -7.0, "upper_mark_eV": -0.5}}, "states_at_the_fermi_level_per_eV_per_atom": 0.29, "mean_states_per_eV_per_atom_in_ranges_from_the_fermi_level": {"−1.5 to 0 eV": 0.27, "−0.3 to 0 eV": 0.28, "0 to 0.3 eV": 0.28, "0 to 1.5 eV": 0.25}, "shares_at_the_fermi_level_percent": {"In 5p": 27, "Ag 4d": 13, "In 5s": 5, "the rest": 55}, "states_at_the_fermi_level_per_eV_per_atom_of_its_element": {"Ag 4d": 0.043, "In 5s": 0.099, "In 5p": 0.55}}, "structure": {"cell": {"a": 12.309, "c": 2.894}, "sites": [["Ag", "18f", 0.0503, 0.2422, 0.6475], ["In", "3a", 0, 0, 0]], "relaxed_in": "r²SCAN", "starting_structure": "a calculated one from the Alexandria database"}, "ground_state": {"method": "r²SCAN", "program": "our DFT code", "energy_above_hull_meV_per_atom": 50, "magnetic_order": "none"}, "notes_on_the_results": {"notes": ["Within 1.5 eV of the Fermi level the density of states, per eV and atom and averaged over about 0.1 eV, is highest (0.33) at −1.45 eV. Within 1.5 eV of the Fermi level it is lowest (0.23) at −1.00 eV.", "The rest of the states lies in shells that aren't named, such as most elements' outer s, or in no orbital, as between the atoms. At the Fermi level it is so large that the named shells are a poor description. Most metals' empty p shells aren't projected on, so their neighbours' counts and shares take in part of that weight."]}, "run_times": {"this_property": ["Our DFT code, r²SCAN single point with density of states (7 atoms, 13×13×13 k-mesh, 23×23×23 k-mesh for the density of states): 62 s on 16 vCPUs (AMD EPYC)."]}}